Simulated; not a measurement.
{"formula": "LiLaSbH", "space_group": "P4/nmm", "property": "effective masses", "method": {"name": "r²SCAN without spin–orbit coupling or phonons, as the bare bands' conductivity masses, averaged over each edge's carriers at 300 K", "program": "The DFT code and BoltzTraP2 26.3.1", "known_error": "In our tests against HSE06 with spin–orbit coupling, r²SCAN's mean masses were 8% off for the electrons of 12 semiconductors and 13% off for the holes of nine, which were mostly too light."}, "notes": ["A carrier's mass is the harmonic mean over directions.", "The distance to the next band is the least at one k-point, among the states within 0.1 eV of the edge.", "Spin–orbit coupling on its heavy atoms can change the masses markedly."], "caution": "The crystal's structure or ground state is in some doubt; see the notes after the results.", "structure": {"origin_choice": 2, "cell": {"a": 4.385, "c": 8.389}, "sites": [["Li", "2a", 0.75, 0.25, 0], ["La", "2c", 0.25, 0.25, 0.3627], ["Sb", "2c", 0.25, 0.25, 0.7909], ["H", "2b", 0.75, 0.25, 0.5]], "relaxed_in": "r²SCAN", "starting_structure": "a calculated one from the Alexandria database"}, "values": {"electron_mass_mₑ": 0.38, "electron_masses_by_direction_mₑ": {"in the ab plane": 0.25, "along c": 26}, "electron_density_of_states_mass_mₑ": 0.8, "effective_density_of_conduction_states_at_300_K_per_cm3": 1.8e+19, "conduction_bottom_at": "Γ", "distance_to_the_next_conduction_band_eV": 0.56, "hole_mass_mₑ": 0.33, "hole_masses_by_direction_mₑ": {"in the ab plane": 0.5, "along c": 0.19}, "hole_density_of_states_mass_mₑ": 0.35, "effective_density_of_valence_states_at_300_K_per_cm3": 5.2e+18, "valence_top_at": "Z", "distance_to_the_next_valence_band_eV": 0.47}, "ground_state": {"method": "r²SCAN", "program": "dft", "energy_above_hull_meV_per_atom": 21, "magnetic_order": "none"}, "notes_on_the_results": {"notes": ["The remaining notes are on the crystal's structure and ground state.", "The crystal lies 21 meV per atom above another structure of this formula, one from our own calculations in space group P-6m2.", "In r²SCAN, a gap as narrow as this crystal's is often half the real one, or less."]}, "run_times": {"this_property": ["r²SCAN single point with band energies, 2 runs (8 atoms, 150 k-points): 10 s (bands at 50 k-points) and 11 s (bands at 163 k-points) on 4 vCPUs (Intel Xeon).", "r²SCAN single point with band energies, 4 runs (8 atoms, 150 k-points): from 6 s (bands at 201 k-points) to 11 s (bands at 320 k-points) on 16 vCPUs (Intel Xeon), summing to 34 s.", "BoltzTraP2, band interpolation and Boltzmann transport (8 atoms, 3 bands, 636 irreducible k-points): 18 s on 4 vCPUs (AMD EPYC).", "Together these used 12 vCPU-minutes."]}}